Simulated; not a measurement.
{"formula": "Yb", "space_group": "Fm-3m", "property": "relaxed structure and ground state", "method": {"name": "RPBE", "program": "dft", "in_general": "The crystal is relaxed with density functional theory in a plane-wave PAW code, using RPBE, a GGA functional, with spin. DFT starts from a learned potential's guess (PET-MAD or PET-OMat) where that lies near the starting structure, and from the starting structure too where the guess goes far. A few collinear magnetic orders are tried wherever a moment survives, and the relaxation keeps the starting symmetry unless such an order lowers it. All this is at 0 K, for perfectly ordered crystals, without zero-point energy, spin–orbit coupling, a Hubbard U or long-range dispersion forces."}, "notes": ["Yb's 4f electrons are in the valence. Functionals often place such levels poorly, and we haven't tested RPBE on them."], "structure": {"cell": {"a": 5.364}, "sites": [["Yb", "4a", 0, 0, 0]], "relaxed_in": "RPBE", "starting_structure": "a measured one from the Crystallography Open Database", "before_relaxation": {"space_group": "Fm-3m", "cell": {"a": 5.486}, "sites": [["Yb", "4a", 0, 0, 0]]}}, "values": {"volume_Å3_per_atom": 38.58, "density_g_per_cm3": 7.45, "formation_energy_eV_per_atom": 0.0, "band_gap_eV": 0.0, "magnetic_order": "none"}, "measured": ["Measured at an unlisted temperature: a = 5.486 Å (Spedding et al., Acta Crystallographica, 1956; COD 9010997). The relaxed volume is 6.5% smaller."], "notes_on_the_results": {"notes": ["Relaxed Yb: space group Fm-3m, 1 atom in the primitive cell, 38.58 Å³ per atom, 7.45 g/cm³", "Neighbours: Yb has 12 Yb at 3.79 Å [cuboctahedron].", "Formation energy: 0.000 eV per atom, from fcc Yb (space group Fm-3m).", "Magnetism: no moments. No lower state came from starting with parallel spins. The first, coarse run had moments, which died in the relaxation.", "Band gap (RPBE): none, so it is a metal. The density of states at the Fermi level, averaged over about 0.1 eV, is 1.00 per eV per atom."]}, "run_times": {"this_calculation": ["RPBE single point, 3 runs (1 atom): from 2 s (11×11×11 k-mesh, light settings) to 4 s (11×11×11 k-mesh, spin-polarised, light settings) on 4 vCPUs (AMD EPYC), summing to 9 s.", "RPBE relaxation, 2 runs (1 atom): 7 s (5,488 k-points, 3 steps) and 20 s (2,000 k-points, spin-polarised, 9 steps) on 4 vCPUs (AMD EPYC).", "RPBE single point with band energies (1 atom, 11×11×11 k-mesh, bands at 177 k-points): 3 s on 4 vCPUs (AMD EPYC).", "Together these used 2.6 vCPU-minutes."]}}